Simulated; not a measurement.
{"formula": "Mg2MnPd6", "space_group": "P4_2/mnm", "property": "Bader charges", "method": {"name": "r²SCAN, with Bader's analysis of the density", "program": "our DFT code", "known_error": "In our tests on over 100 crystals, our DFT code's and VASP's mean charges of an element differed by 0.01 e in the median, and by about 0.3 e at most, in perchlorates, where our DFT code's match a calculation with all the electrons."}, "notes": ["Sites are numbered by element in the order of the structure's list, and are given only where an element's atoms differ by 0.05 e or more.", "A Bader charge is not an oxidation state: in a salt it's usually smaller, and in an alloy it also counts how the atoms share the space.", "Our own script averages the atoms' charges, and gives any maximum of the density on a bond between two like atoms of a non-metal or metalloid to those atoms.", "Electrons between the atoms, as in an electride, count as an atom's unless the density has a maximum there.", "The remaining notes are on the crystal's structure and ground state.", "r²SCAN can give a metal moments that are too large, or that the real one lacks, and can choose the wrong order."], "caution": "The crystal's structure or ground state is in some doubt; see the notes after the results.", "structure": {"cell": {"a": 8.151, "c": 4.104}, "sites": [["Mg", "4f", 0.3072, 0.3072, 0], ["Mn", "2a", 0, 0, 0], ["Pd", "4g", 0.3606, 0.6394, 0], ["Pd", "8i", 0.0197, 0.6706, 0]], "relaxed_in": "r²SCAN", "starting_structure": "a calculated one from the Alexandria database"}, "values": {"mean_charges_e": {"Mg": 1.6, "Mn": 0.8, "Pd": -0.67}, "charges_of_unlike_sites_e": {"Pd1": -0.76, "Pd2": -0.62}, "mean_basin_volumes_Å3": {"Mg": 5.3, "Mn": 11.5, "Pd": 19.0}}, "ground_state": {"method": "r²SCAN", "program": "our DFT code", "energy_above_hull_meV_per_atom": 20, "magnetic_order": "ferromagnetic", "kind_of_order_is_decided_in_this_method": false}, "notes_on_the_results": {"notes": ["The remaining notes are on the crystal's structure and ground state.", "The magnetic order is undecided, since the lowest states are too close to rank with confidence."]}, "run_times": {"this_property": ["Our DFT code, r²SCAN single point with Bader charges (18 atoms, 350 k-points, spin-polarised): 47 s on 16 vCPUs (AMD EPYC)."]}}